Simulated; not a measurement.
{"formula": "BaNi(PO4)2", "space_group": "C2/m", "property": "magnetic ground state among collinear orders", "method": {"name": "r²SCAN+U (U = 2.4 eV on Ni)", "program": "dft", "known_error": "On oxides and halides with a U in our tests, it told rightly whether a magnet has a net moment or is an antiferromagnet in 158 of 184, missed measured ordered moments by 0.3 μB on average, and gave an order to 10 of 11 that really have none. Its competing phases and elements may have used one too. Put on one zero, their energies agreed within 0.13 meV per atom in nine of ten, but about one magnetic run in fifty ended in another state."}, "notes": ["In a compound of low-spin Fe, Co or Ni without moments, the gap in r²SCAN+U can be too wide as well as too narrow."], "caution": "Some of these results are doubtful; see the notes after them.", "structure": {"cell": {"a": 7.827, "b": 5.102, "c": 7.645, "beta": 95.51}, "sites": [["Ba", "2a", 0, 0, 0], ["Ni", "2c", 0, 0, 0.5], ["P", "4i", 0.3724, 0, 0.688], ["O", "4i", 0.2349, 0, 0.5337], ["O", "4i", 0.3196, 0, 0.874], ["O", "8j", 0.0106, 0.2527, 0.3233]], "relaxed_in": "r²SCAN+U (U = 2.4 eV on Ni)", "starting_structure": "a calculated one from the Alexandria database"}, "values": {"magnetic_order": "none", "kind_of_order_is_decided_in_this_method": false, "net_moment_μB_per_formula_unit": 0.0}, "ground_state": {"method": "r²SCAN+U", "program": "dft", "energy_above_hull_meV_per_atom": 127}, "notes_on_the_results": {"notes": ["A rougher run with a net moment of 2 μB held in the primitive cell lay 41 meV per atom lower, so a state with moments probably lies lower. In the run that had moments, the largest on an atom was 1.56 μB.", "This is the lowest state found from 13 collinear starts. With the two compared states relaxed and with the full k-points, this state lies 396 meV per Ni below parallel spins."]}}